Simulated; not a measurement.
{"formula": "BaBr4", "space_group": "P-1", "property": "orbital make-up of the electronic states", "method": {"name": "r²SCAN+rVV10, with Löwdin's projections of the states", "program": "our DFT code", "known_error": "In our tests on 61 crystals, our DFT code and VASP agreed within 0.05 eV on a centre and 1 point on a share nine times in ten, but another choice of orbitals often changes a share by 10 to 60% of itself, and typically moves a centre by 0.1 eV, or by 0.3 for an early metal's d and 0.7 for a metal's p."}, "notes": ["Our DFT code projects the states on free atoms' orbitals, made orthogonal by Löwdin's method, and our own script averages over energy, so counts and shares are approximate.", "A shell's centre is the mean energy of the middle 80% of its filled states, over all its element's atoms, and its marks are the means around their 10% and 90% points. Its count includes its share of the bonds, so a formally empty shell has one too.", "Energies are from the valence-band top, and states are counted down to −17 eV. A shell may have gaps between its marks, so its centre is a mean and needn't be a level. Weight in a distant band can pull a mark far out, and the centre too.", "The shares of the highest filled and the lowest empty state are means over any states that are degenerate with them. Those within 0.3 eV can differ, since a flatter band nearby can outweigh that state.", "The rest of the states lies in shells that aren't named, such as most elements' outer s, or in no orbital, as between the atoms. Most metals' empty p shells aren't projected on, so their neighbours' counts and shares take in part of that weight.", "The empty d shell of Ba is projected on for the shares, and not for the counts.", "The d shell of Ba is wide enough to take in part of the neighbours' states, so its weight in the filled states can be too high.", "These states are calculated without spin–orbit coupling, which would split Ba 5p and Br 4p.", "The remaining notes are on the crystal's structure and ground state.", "The gap of a halide in r²SCAN+rVV10 is typically 25 to 35% too narrow, by our tests."], "values": {"filled_shells": {"Ba 5p": {"electrons_per_atom": 6.0, "centre_eV": -11.64, "lower_mark_eV": -12.0, "upper_mark_eV": -11.4}, "Br 4p": {"electrons_per_atom": 5.4, "centre_eV": -1.7, "lower_mark_eV": -4.1, "upper_mark_eV": -0.5}}, "shares_within_0.3_eV_of_the_valence_band_top_percent": {"Br 4p": 98, "Ba 5d": 1, "the rest": 1}, "shares_within_0.3_eV_of_the_conduction_band_bottom_percent": {"Br 4p": 91, "Ba 5d": 3, "the rest": 6}, "shares_of_the_highest_filled_state_percent": {"Br 4p": 98, "Ba 5d": 1, "the rest": 1}, "shares_of_the_lowest_empty_state_percent": {"Br 4p": 87, "Ba 5d": 2, "the rest": 10}}, "structure": {"cell": {"a": 5.299, "b": 8.267, "c": 8.009, "alpha": 109.97, "beta": 90.38, "gamma": 94.83}, "sites": [["Ba", "2i", 0.2281, 0.3774, 0.1978], ["Br", "2i", 0.0801, 0.0106, 0.7737], ["Br", "2i", 0.2444, 0.3786, 0.6032], ["Br", "2i", 0.2857, 0.7075, 0.0563], ["Br", "2i", 0.3994, 0.8382, 0.6073]], "relaxed_in": "r²SCAN+rVV10", "starting_structure": "a calculated one from the Alexandria database"}, "ground_state": {"method": "r²SCAN+rVV10", "program": "our DFT code", "energy_above_hull_meV_per_atom": 25, "magnetic_order": "none"}, "notes_on_the_results": {"notes": ["The highest energy at which Ba 5p holds most of the states is −11.32 eV, and the next band begins 6.35 eV above that."]}, "run_times": {"this_property": ["Our DFT code, r²SCAN+rVV10 single point with density of states, 2 runs (10 atoms, 80 k-points, 616-point k-mesh for the density of states): 49 to 59 s each on 16 vCPUs (Intel Xeon).", "Of these, the runs added for the analysis of the shells (methods run: r²SCAN+rVV10) used 16 vCPU-minutes.", "Of these, the runs added for the analysis of the band edges (methods run: r²SCAN+rVV10) used 13 vCPU-minutes.", "A calculation may also rest on runs that weren't added for it."]}}